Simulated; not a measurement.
{"formula": "Fe3AuO", "space_group": "Cmcm", "property": "Mössbauer parameters", "of": {"nucleus": "197Au"}, "method": {"name": "r²SCAN", "program": "dft", "known_error": "Those of linear gold(I) were 11 to 38% too small, and those of square-planar gold(III) up to 1.9 mm/s off, most of all where the measured one is near zero. These runs use the DFT code's usual PAW data, as the ground state did."}, "notes": ["The hyperfine field rests on the calculated magnetic order, leaves out its orbital and dipolar parts, which can be as large, and isn't given as a value. It has hardly been tested at this nucleus, and may be several times off.", "Spin–orbit coupling is left out, which can move the gradients at and beside Au. In our tests it moved some heavy elements' by next to nothing, and Bi's in Bi₂Se₃ by over half.", "The gradients are those of the magnetic state, whose order, uneven filling of the orbitals or slight distortion can give a site a gradient or an asymmetry that the structure's symmetry forbids.", "The line was fitted to shifts from −1.47 to +2.45 mm/s, so one outside that range may be further off.", "The remaining notes are on the crystal's structure and ground state.", "r²SCAN can give a metal moments that are too large, or that the real one lacks, and can choose the wrong order.", "r²SCAN puts the magnetic metals Cr, Fe and Co too low in energy beside many of their compounds, so this crystal's energy above the hull may be too high."], "caution": "The crystal's structure or ground state is in some doubt; see the notes after the results.", "values": {"sites": {"Au": {"isomer_shift_mm_per_s": null, "quadrupole_splitting_mm_per_s": -0.55, "Vzz_1e21_V_per_m2": -5.08, "asymmetry": 0.38, "Vzz_axis": "along c", "contact_hyperfine_field_T": null}}}, "structure": {"cell": {"a": 2.77, "b": 10.223, "c": 8.804}, "sites": [["Fe", "4c", 0, 0.0011, 0.25], ["Fe", "8f", 0, 0.3549, 0.528], ["Au", "4c", 0, 0.2677, 0.25], ["O", "4a", 0, 0, 0]], "relaxed_in": "r²SCAN", "starting_structure": "a calculated one from the Alexandria database"}, "ground_state": {"method": "r²SCAN", "program": "dft", "energy_above_hull_meV_per_atom": 230, "magnetic_order": "ferromagnetic"}, "notes_on_the_results": {"notes": ["The parameters are for atoms at rest. Velocities are for the γ ray of 77.3 keV. The splitting has the sign of eQVzz, for the ground level's tabulated quadrupole moment Q of +547 mb (Stone, IAEA, INDC(NDS)-0833, 2021).", "At Au the isomer shift comes out as +3.84 mm/s.", "At Au the calculation gives a contact hyperfine field of −90.1 T, counted as positive along the crystal's net spin moment.", "By Löwdin's projections in the DFT code, Au's d orbitals hold 9.65 electrons, and dxy + dx²−y² − (dxz + dyz)/2 − dz² is +0.03, with z along the axis of Vzz. These counts move charge from anions to cations, so they compare only between sites with like neighbours, and to about 0.03 electron. A positive imbalance makes Vzz more positive, but uneven p orbitals, which aren't counted, often outweigh it.", "The isomer shift is against a source in Pt, from the density at the nucleus by a straight line that is fitted to the measured shifts of 12 sites. It misses those by nearly a fifth of their range, so the shift isn't given as a value.", "The remaining notes are on the crystal's structure and ground state.", "The crystal's relaxation began in space group C222_1 with 10 atoms in the primitive cell, and ended within 0.03 Å of the higher symmetry of space group Cmcm.", "The search of magnetic orders also led to another form, with space group Amm2 and 12.62 Å³ per atom, which is 10 meV per atom lower, and which the energy above the hull doesn't count."]}, "run_times": {"this_property": ["r²SCAN single point with electric field gradients (10 atoms, 3,200 k-points, spin-polarised): 61 s on 16 vCPUs (Intel Xeon).", "r²SCAN single point with electric field gradients on a coarser k-mesh as a check (10 atoms, 1,536 k-points, spin-polarised): 29 s on 16 vCPUs (Intel Xeon).", "r²SCAN single point (10 atoms, 800 k-points, spin-polarised): 47 s on 16 vCPUs (AMD EPYC).", "Together these used 37 vCPU-minutes."]}}